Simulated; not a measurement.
{"formula": "In3AsSe3", "space_group": "Cm", "property": "point defect", "of": {"defect": "I on Se's site", "site": ["Se", "2a", 0.1847, 0, 0.0887]}, "method": {"name": "DD-RSH-CAM supercell at one k-point, with the atoms held where r²SCAN+rVV10 left them after a search in PBEsol, and corrected for its size", "program": "VASP 6.6.1, with our DFT code for the band gap and the permittivities, and pydefect 0.10.1 for the correction", "known_error": "Seventeen donors' levels were 0.19 eV from measured ones on average, but the six deeper than 0.1 eV were 0.4 off and the worst 1.7."}, "notes": ["Those differ slightly, which adds to the error of any difference between the runs, and can by itself fail a check.", "Only the nearest neighbours are listed, so longer bonds may be left out.", "A shallow level's depth isn't the hybrid's own, since the model takes its mass and permittivity from the study in r²SCAN."], "caution": "Some of these results are doubtful; see the notes after them.", "structure": {"cell": {"a": 13.842, "b": 4.151, "c": 7.222, "beta": 100.05}, "sites": [["In", "2a", 0, 0, 0], ["In", "2a", 0.2285, 0, 0.7639], ["In", "2a", 0.488, 0, 0.4961], ["As", "2a", 0.4215, 0, 0.8107], ["Se", "2a", 0.1847, 0, 0.0887], ["Se", "2a", 0.6791, 0, 0.5337], ["Se", "2a", 0.9121, 0, 0.2988]], "relaxed_in": "r²SCAN+rVV10", "starting_structure": "a calculated one from the Materials Project"}, "values": {"host_band_gap_eV": 1.17, "stable_charges": [1, 0], "transition_levels": [{"charges": "+1/0", "above_valence_band_eV": 1.15, "below_conduction_band_eV": 0.01, "kind": "shallow donor"}]}, "ground_state": {"method": "r²SCAN+rVV10", "program": "our DFT code", "energy_above_hull_meV_per_atom": 18, "magnetic_order": "none"}, "notes_on_the_results": {"notes": ["Charges from +3 to −1 were calculated, in a supercell of 56 atoms whose images lie 11.0 Å apart. There, at one mean-value k-point, away from Γ, VASP relaxed 18 defect structures with PBEsol, and then, with r²SCAN+rVV10, the best at each charge that the defect held. A relaxation stops, often at its first step in the second functional, once it is predicted to gain under 4 meV more in the first or 8 meV in the second, and that gain is counted. One that runs out of steps may have up to 50 meV left. The size correction (after Kumagai and Oba) uses a static permittivity of 10.1 to 16.7 by axis, from our DFT code's perturbation theory with r²SCAN. That functional gives this crystal a direct gap of only 0.50 eV, so the permittivity is a rough one, from a coarse k-mesh that avoids the points of high symmetry. Of three sites it is on the one that is lowest at a charge of +1, by 0.58 and 0.70 eV in PBEsol. Its other charges were started only there, and on another site its levels may differ.", "VASP then ran DD-RSH-CAM on three of the defect's structures and on the perfect cell, with the atoms held. Those are the states that were stable in r²SCAN or might become so, and the hybrid hasn't tested any other charge. The valence-band top is the perfect cell's highest level, moved by r²SCAN's step from its k-point to the true top, and the gap of 1.2 eV is DD-RSH-CAM's by our DFT code. DD-RSH-CAM's share of exact exchange falls from 100% at short range to 12% at long range, which is the inverse of the crystal's electronic permittivity, and is half way between at 0.4 Å.", "As the Fermi level rises through the gap, the defect's charge goes from +1 to 0. (+1/0) is shallow: no deeper state of its electron was found, and a hydrogen-like model with a calculated band mass of 0.12 free-electron masses binds it by roughly 0.011 eV. No negative state was found to be stable in the gap (though the crossing (+1/−1) lies only 0.42 eV inside the conduction band).", "Counting from the valence-band top, the study from r²SCAN+rVV10's energies, in HSE06's gap of 0.9 eV, has (+1/0) shallow, about 0.011 eV from the conduction-band bottom by a hydrogen-like model.", "At a charge of +1, it has 2 In at 2.83 Å, where Se had 2 In at 2.52 Å.", "The remaining notes are on the crystal's structure and ground state.", "In r²SCAN+rVV10, a gap as narrow as this crystal's is often half the real one, or less."]}, "run_times": {"this_property": ["Our DFT code, r²SCAN DFPT permittivity and Born charges with their ground state (7 atoms, 200 k-points, further k-points of its own for the field's response): 80 s on 16 vCPUs (AMD EPYC).", "Our DFT code, RPA@r²SCAN dielectric matrix at one q-point with its ground state (7 atoms, 4 k-points, 852 empty bands, 150 eV screening cutoff): 16 s on 16 vCPUs (AMD EPYC).", "Our DFT code, DD-RSH-CAM single point (7 atoms, 80 k-points): 2.8 min on 16 vCPUs (AMD EPYC).", "Our DFT code, DD-RSH-CAM's screened stand-in single point with band energies (7 atoms, 80 k-points, bands at 1 k-point): 2.4 min on 16 vCPUs (AMD EPYC).", "Our DFT code, r²SCAN single point, 2 runs (7 atoms): 6 s (48 k-points) and 22 s (200 k-points) on 4 vCPUs (Intel Xeon).", "Our DFT code, r²SCAN single point with band energies, 3 runs (7 atoms): from 18 s (120 k-points, bands at 16 k-points) to 27 s (120 k-points, bands at 194 k-points) on 4 vCPUs, summing to 69 s.", "Our DFT code, HSE06 single point with band energies (7 atoms, 80 k-points, bands at 1 k-point): 2.5 min on 16 vCPUs (AMD EPYC).", "Our DFT code, r²SCAN DFPT permittivity and Born charges with their ground state (7 atoms, 48 k-points): 6.0 min on 4 vCPUs (Intel Xeon Platinum 8488C).", "Our DFT code, r²SCAN DFPT Γ-point phonons with their ground state (7 atoms, 48 k-points): 37 min on 4 vCPUs (Intel Xeon).", "pydefect, finite-size charge corrections, 20 runs: 2 to 3 s each on 4 vCPUs, summing to 41 s.", "Its runs, timed or not, include those on the perfect crystal, and the semilocal search for the defect's structures."]}}